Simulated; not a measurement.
{"formula": "Er(NO3)3", "space_group": "P2_1/c", "property": "orbital make-up of the electronic states", "method": {"name": "r²SCAN+rVV10, with Löwdin's projections of the states", "program": "our DFT code", "known_error": "In our tests on 61 crystals, our DFT code and VASP agreed within 0.05 eV on a centre and 1 point on a share nine times in ten, but another choice of orbitals often changes a share by 10 to 60% of itself, and typically moves a centre by 0.1 eV, or by 0.3 for an early metal's d and 0.7 for a metal's p."}, "notes": ["Our DFT code projects the states on free atoms' orbitals, made orthogonal by Löwdin's method, and our own script averages over energy, so counts and shares are approximate.", "A shell's centre is the mean energy of the middle 80% of its filled states, over all its element's atoms, and its marks are the means around their 10% and 90% points. Its count includes its share of the bonds, so a formally empty shell has one too.", "What a shell has below the lowest energy that is counted, as in the 2s bands of N, O and F, is left out, so its count can be short.", "Energies are from the valence-band top, and states are counted down to −12 eV. A shell may have gaps between its marks, so its centre is a mean and needn't be a level. Weight in a distant band can pull a mark far out, and the centre too.", "The shares of the highest filled and the lowest empty state are means over any states that are degenerate with them. Those within 0.3 eV can differ, since a flatter band nearby can outweigh that state.", "The rest of the states lies in shells that aren't named, such as most elements' outer s, or in no orbital, as between the atoms. Most metals' empty p shells aren't projected on, so their neighbours' counts and shares take in part of that weight.", "The d shell of Er is wide enough to take in part of the neighbours' states, so its weight in the filled states can be too high.", "The remaining notes are on the crystal's structure and ground state.", "Er is calculated as trivalent, with its 4f electrons held in the core, so their moment and levels are left out. Its PAW file is pslibrary's, regenerated with an added f projector that was set by agreement with VASP.", "The gap in r²SCAN+rVV10 is usually too narrow, but the 4f levels that are left out, above all Pr's and Tb's, can really lie inside a wide gap, and make the real one narrower still."], "values": {"filled_shells": {"Er 5d": {"electrons_per_atom": 1.2, "centre_eV": -4.32, "lower_mark_eV": -9.1, "upper_mark_eV": -0.7}, "N 2p": {"electrons_per_atom": 1.8, "centre_eV": -7.58, "lower_mark_eV": -8.1, "upper_mark_eV": -7.0}, "O 2p": {"electrons_per_atom": 4.4, "centre_eV": -3.03, "lower_mark_eV": -8.1, "upper_mark_eV": -0.5}}, "shares_within_0.3_eV_of_the_valence_band_top_percent": {"O 2p": 97, "Er 5d": 2, "the rest": 1}, "shares_within_0.3_eV_of_the_conduction_band_bottom_percent": {"O 2p": 51, "N 2p": 39, "Er 5d": 6, "the rest": 3}, "shares_of_the_highest_filled_state_percent": {"O 2p": 98, "Er 5d": 1, "the rest": 1}, "shares_of_the_lowest_empty_state_percent": {"O 2p": 48, "N 2p": 40, "Er 5d": 9, "the rest": 4}}, "structure": {"cell": {"a": 10.832, "b": 6.034, "c": 9.461, "beta": 92.92}, "sites": [["Er", "4e", 0.2368, 0.1787, 0.211], ["N", "4e", 0.0089, 0.1117, 0.6728], ["N", "4e", 0.2881, 0.7301, 0.1957], ["N", "4e", 0.3841, 0.2153, 0.9698], ["O", "4e", 0.0489, 0.2394, 0.5812], ["O", "4e", 0.0798, 0.0686, 0.779], ["O", "4e", 0.0965, 0.5331, 0.8413], ["O", "4e", 0.2206, 0.6768, 0.6012], ["O", "4e", 0.2648, 0.2328, 0.9553], ["O", "4e", 0.3136, 0.5302, 0.1882], ["O", "4e", 0.3307, 0.6548, 0.7966], ["O", "4e", 0.4265, 0.1533, 0.0875], ["O", "4e", 0.445, 0.2384, 0.369]], "relaxed_in": "r²SCAN+rVV10", "starting_structure": "a calculated one from the Materials Project"}, "ground_state": {"method": "r²SCAN+rVV10", "program": "our DFT code", "energy_above_hull_meV_per_atom": 0, "magnetic_order_without_4f_moments": "none"}, "run_times": {"this_property": ["Our DFT code, r²SCAN+rVV10 single point with density of states (52 atoms, 36 k-points, 270-point k-mesh for the density of states): 1.9 min on 16 vCPUs (AMD EPYC)."]}}